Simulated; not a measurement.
{"material": "amorphous Si₀.₇Mg₀.₃O₁.₇ on monolayer MoS₂", "family": "amorphous insulators on monolayer channels", "design": {"channel": "MoS2", "host": "Si", "guest": "Mg", "share": 0.3, "nitrogen": 0}, "what": "one periodic stack of amorphous Si₀.₇Mg₀.₃O₁.₇ and monolayer MoS₂, with two interfaces", "formula": "Mg15Mo12H8O89S24Si35", "method": "A stack is periodic, with one perfect trigonal prismatic sheet of 12 formula units between the two faces of a film of the insulator. The film was melted and quenched alone by the learned potential PET-MAD, with every mass set to 25 u, and four hydrogens on each face, which extra anions balance (two H₂O in an oxide). Restraints kept it within 21 Å, the anions apart, and each hydrogen on an anion near its face. That potential, with D3's dispersion, laid the sheet on the film and set the stack's height. Then r²SCAN+rVV10 relaxed its atoms for up to about eight steps at Γ, and r²SCAN at one other k-point lined up the sheet and the film's middle by the potentials at their atoms. The insulator's edges are medians over 6 cells of the glass alone, which PET-MAD quenched and r²SCAN relaxed. They are from PBE0 with 1/ε∞ of exact exchange, in one snapshot of PET-MAD's zero-point and 300 K vibrations. The sheet is cut from the 2H crystal, as r²SCAN+rVV10 relaxes that. Its edges are the free sheet's in HSE06, each moved as spin–orbit coupling moves r²SCAN's. The code is our DFT code, but for the crystal, the spin–orbit shifts and the glass's ε∞, which are VASP's.", "check_against_measurements": {"summary": "This method failed its check, against 20 barriers for holes by photoemission on MoS₂ and WS₂ of one or more layers. A change of insulator was 1.31 eV off (root mean square), where 0.5 was allowed and predicting no change gives 1.28. The values were 1.0 eV off, and the worst, one each of TiO₂ and ZnO, 2.5 eV. Three changes of channel on silica were 0.95 eV off, against 0.57. Six conduction edges by internal photoemission were from 0.4 eV too low to 1.4 eV too high. These figures are from before hydrogen was tethered to the anions in the melt. The channel's gap, which the barrier for electrons subtracts, is unchecked, as are the density, the permittivity and the bonds.", "properties": {}}, "caveats": ["The barriers rest on the dipoles of the film's faces, which the potential and the assumed amount of hydrogen set, and the standard errors leave that out. The potential feels no long-range field, and nothing keeps a film unpolarised. So a stack's barriers are for the film's middle, between faces whose own can differ by 2 eV. An insulator that is grown on a sheet may meet it quite differently, and its screening of the sheet's gap isn't included.", "A stack has a gap if r²SCAN gives it over 0.3 eV at its one k-point. The others are averaged in, and the mean is unsound if they are the majority.", "By our own rule, a cell is partly crystallised if its cations' strongest Bragg peak is over half a perfect crystal's. Glassy ones have 0.15 to 0.4 of it, and some lie between.", "The hybrid's gaps of these glasses can miss those of real films by about 2 eV either way. Silica's is 9.9 eV against a measured 8.9 (Afanas'ev and Stesmans, 2000).", "The quick quench leaves defects in some films, such as molecules of water, or silicon with under four anions."], "against_photoemission": "This very pair wasn't compared. In the check's SiO₂ on monolayer MoS₂, the insulator's conduction edge over the channel's valence edge is 1.41 eV above one group's measured value. In the check's SiO₂ on multilayer MoS₂, the insulator's conduction edge over the channel's valence edge is 0.97 eV above one group's measured value. This design may miss by another amount.", "this_stack": {"electron_barrier_ev": 2.451, "hole_barrier_ev": 3.904, "r2scan_gap_at_one_k_point_ev": 2.136}, "mean_of_all_stacks": {"electron_barrier_ev": 2.945, "hole_barrier_ev": 3.411, "percent_with_a_gap": 100.0}, "partly_crystallised": false, "strongest_bragg_peak_of_the_cations": 0.179, "closest_pair_across_without_hydrogen": {"atoms": "S–O", "angstrom": 2.9}, "hydrogens_on_no_anion": 0, "oxygens_with_two_or_more_hydrogens": 0, "silicons_with_under_four_anions": 0, "quench_ps": 14.1, "structure_from_learned_potential": {"lattice_angstrom": [[11.0, 0.0, 0.0], [-5.5, 9.526, 0.0], [0.0, 0.0, 27.982]], "sites_fractional": [["Mo", 0.1547, 0.6786, 0.0493], ["S", 0.8225, 0.346, 0.9937], ["S", 0.8232, 0.3459, 0.1048], ["Mo", 0.3215, 0.0116, 0.0492], ["S", 0.9885, 0.6786, 0.9938], ["S", 0.9888, 0.6796, 0.1048], ["Mo", 0.155, 0.1787, 0.0484], ["S", 0.8213, 0.8449, 0.994], ["S", 0.8234, 0.8469, 0.105], ["Mo", 0.3214, 0.5129, 0.0493], ["S", 0.9881, 0.1788, 0.9932], ["S", 0.9897, 0.1796, 0.1044], ["Mo", 0.4886, 0.8467, 0.0506], ["S", 0.1553, 0.5126, 0.9936], ["S", 0.1546, 0.512, 0.1047], ["Mo", 0.4898, 0.3461, 0.0491], ["S", 0.1553, 0.0115, 0.9933], ["S", 0.1552, 0.0131, 0.1044], ["Mo", 0.6558, 0.6792, 0.05], ["S", 0.3237, 0.3472, 0.9933], ["S", 0.3216, 0.3457, 0.1034], ["Mo", 0.8228, 0.0124, 0.0492], ["S", 0.4884, 0.6821, 0.9957], ["S", 0.4882, 0.6788, 0.1058], ["Mo", 0.6566, 0.179, 0.0494], ["S", 0.3224, 0.8451, 0.9941], ["S", 0.3198, 0.8454, 0.1052], ["Mo", 0.8227, 0.5122, 0.0495], ["S", 0.4894, 0.1787, 0.9938], ["S", 0.4888, 0.1789, 0.1047], ["Mo", 0.9887, 0.8455, 0.0492], ["S", 0.6569, 0.5131, 0.9942], ["S", 0.6558, 0.5119, 0.1052], ["Mo", 0.9889, 0.3455, 0.049], ["S", 0.6552, 0.0115, 0.9942], ["S", 0.6579, 0.0138, 0.1053], ["O", 0.5903, 0.479, 0.4052], ["O", 0.0156, 0.5946, 0.3367], ["O", 0.3232, 0.46, 0.4633], ["O", 0.9026, 0.9903, 0.7817], ["O", 0.8331, 0.0504, 0.443], ["O", 0.2267, 0.4146, 0.7915], ["O", 0.3622, 0.6835, 0.3543], ["O", 0.777, 0.3797, 0.708], ["O", 0.319, 0.0423, 0.6333], ["O", 0.201, 0.8351, 0.7026], ["O", 0.6737, 0.3147, 0.3379], ["Si", 0.3849, 0.1625, 0.7693], ["O", 0.4827, 0.9333, 0.2071], ["O", 0.3498, 0.4184, 0.5572], ["Mg", 0.1115, 0.1354, 0.5901], ["O", 0.3933, 0.9294, 0.8629], ["Si", 0.8465, 0.9125, 0.448], ["O", 0.5361, 0.8924, 0.4688], ["Si", 0.1107, 0.011, 0.4855], ["Si", 0.2422, 0.8422, 0.4644], ["O", 0.077, 0.6876, 0.5881], ["Si", 0.7761, 0.9404, 0.5874], ["Si", 0.8827, 0.2989, 0.838], ["Si", 0.5561, 0.6653, 0.7621], ["O", 0.3803, 0.002, 0.4584], ["O", 0.0705, 0.4013, 0.3141], ["Si", 0.0916, 0.3927, 0.664], ["O", 0.8042, 0.6395, 0.3396], ["O", 0.0852, 0.8656, 0.3394], ["O", 0.4492, 0.9244, 0.6588], ["O", 0.4911, 0.3311, 0.2793], ["O", 0.5516, 0.6038, 0.3285], ["Si", 0.6553, 0.3738, 0.8273], ["Si", 0.625, 0.4204, 0.4522], ["Si", 0.9312, 0.0588, 0.835], ["Si", 0.8938, 0.4102, 0.4716], ["Mg", 0.4609, 0.8475, 0.4025], ["O", 0.6596, 0.9446, 0.623], ["Mg", 0.193, 0.6206, 0.3126], ["O", 0.3957, 0.6066, 0.6309], ["O", 0.7244, 0.717, 0.7609], ["Si", 0.5139, 0.7247, 0.329], ["O", 0.5118, 0.6267, 0.8184], ["Mg", 0.3002, 0.3056, 0.4201], ["Mg", 0.8341, 0.0348, 0.3686], ["O", 0.0444, 0.383, 0.8609], ["O", 0.2022, 0.7896, 0.7965], ["O", 0.5718, 0.4352, 0.8573], ["O", 0.7691, 0.4912, 0.7908], ["Si", 0.8648, 0.4566, 0.7558], ["O", 0.5259, 0.0345, 0.5642], ["O", 0.9291, 0.6913, 0.656], ["O", 0.4576, 0.5125, 0.7353], ["O", 0.008, 0.597, 0.7418], ["O", 0.2236, 0.3836, 0.3782], ["Si", 0.4282, 0.4939, 0.5071], ["O", 0.9405, 0.9332, 0.4955], ["O", 0.0117, 0.5282, 0.5087], ["Si", 0.5676, 0.0284, 0.6176], ["Mg", 0.6999, 0.6959, 0.3829], ["O", 0.1878, 0.0609, 0.5363], ["Si", 0.9649, 0.7059, 0.3257], ["Si", 0.2961, 0.5014, 0.5923], ["Mg", 0.6142, 0.4606, 0.3327], ["O", 0.3195, 0.4219, 0.875], ["O", 0.5604, 0.6257, 0.9089], ["Mg", 0.1815, 0.9104, 0.2766], ["Mg", 0.4952, 0.7695, 0.6696], ["Mg", 0.1014, 0.0203, 0.3785], ["Mg", 0.5795, 0.0899, 0.4988], ["O", 0.8351, 0.1332, 0.842], ["O", 0.8543, 0.4417, 0.6199], ["O", 0.0327, 0.1384, 0.345], ["O", 0.7065, 0.9172, 0.5338], ["O", 0.1196, 0.8818, 0.4574], ["Mg", 0.2057, 0.5204, 0.4191], ["O", 0.2685, 0.0934, 0.2552], ["Si", 0.1351, 0.3037, 0.3309], ["O", 0.5289, 0.7766, 0.7361], ["O", 0.5556, 0.2459, 0.4497], ["Si", 0.3381, 0.9759, 0.6804], ["O", 0.0569, 0.9514, 0.6188], ["Si", 0.255, 0.9137, 0.8364], ["O", 0.1545, 0.3582, 0.615], ["O", 0.6592, 0.1812, 0.642], ["Mg", 0.8697, 0.1229, 0.5082], ["Si", 0.3264, 0.2563, 0.257], ["Si", 0.4395, 0.1214, 0.415], ["O", 0.9824, 0.4169, 0.4243], ["O", 0.3464, 0.3282, 0.2044], ["O", 0.0951, 0.1817, 0.8425], ["O", 0.5191, 0.0585, 0.3818], ["O", 0.6277, 0.8466, 0.3665], ["O", 0.1365, 0.8827, 0.8773], ["O", 0.5447, 0.4466, 0.4969], ["O", 0.7917, 0.8109, 0.6078], ["O", 0.8915, 0.8841, 0.3968], ["O", 0.8855, 0.8886, 0.6939], ["O", 0.5373, 0.2495, 0.7946], ["O", 0.5214, 0.8002, 0.2777], ["O", 0.336, 0.1577, 0.388], ["Si", 0.4886, 0.5244, 0.8632], ["Si", 0.5973, 0.8058, 0.4946], ["O", 0.1444, 0.1297, 0.4468], ["O", 0.9021, 0.3483, 0.7823], ["O", 0.5452, 0.0561, 0.2912], ["O", 0.9875, 0.74, 0.265], ["O", 0.2298, 0.7983, 0.5213], ["Si", 0.8749, 0.8541, 0.7508], ["Si", 0.988, 0.5927, 0.6343], ["O", 0.8895, 0.9374, 0.8751], ["O", 0.2293, 0.573, 0.5576], ["Mg", 0.9088, 0.3862, 0.3533], ["O", 0.4983, 0.6603, 0.5207], ["O", 0.4081, 0.0824, 0.7249], ["Si", 0.9198, 0.8343, 0.6446], ["O", 0.0024, 0.8253, 0.7624], ["O", 0.2566, 0.7319, 0.432], ["O", 0.0963, 0.5455, 0.6586], ["O", 0.9257, 0.2781, 0.668], ["Si", 0.1347, 0.6371, 0.5422], ["O", 0.2921, 0.8156, 0.2784], ["O", 0.7544, 0.3241, 0.8577], ["O", 0.2797, 0.0534, 0.8088], ["O", 0.1875, 0.3796, 0.7042], ["O", 0.6924, 0.7699, 0.4574], ["Si", 0.2979, 0.3895, 0.7449], ["O", 0.31, 0.2487, 0.7501], ["O", 0.7833, 0.1665, 0.3466], ["Si", 0.1046, 0.764, 0.7501], ["O", 0.9167, 0.09, 0.5761], ["O", 0.7882, 0.4737, 0.4622], ["Si", 0.4576, 0.9014, 0.2641], ["Si", 0.6344, 0.1529, 0.3368], ["Si", 0.7996, 0.3145, 0.6595], ["O", 0.2434, 0.3117, 0.2894], ["Si", 0.1721, 0.3525, 0.8443], ["Mg", 0.2026, 0.9298, 0.582], ["O", 0.8029, 0.2549, 0.497], ["H", 0.2891, 0.3694, 0.1981], ["H", 0.9347, 0.6681, 0.2421], ["H", 0.5226, 0.2633, 0.2781], ["H", 0.4739, 0.0104, 0.1951], ["H", 0.1396, 0.8324, 0.905], ["H", 0.6435, 0.714, 0.902], ["H", 0.4553, 0.911, 0.8439], ["H", 0.962, 0.9131, 0.8805]]}, "structure_after_r2scan": {"lattice_angstrom": [[11.0, 0.0, 0.0], [-5.5, 9.526, 0.0], [0.0, 0.0, 27.982]], "sites_fractional": [["Mo", 0.1696, 0.7633, 0.0514], ["S", 0.8364, 0.4303, 0.9957], ["S", 0.8364, 0.4289, 0.1075], ["Mo", 0.336, 0.0973, 0.0511], ["S", 0.0025, 0.7629, 0.9959], ["S", 0.0039, 0.7643, 0.1075], ["Mo", 0.1695, 0.2634, 0.0514], ["S", 0.8361, 0.9302, 0.9956], ["S", 0.8361, 0.9299, 0.1072], ["Mo", 0.3367, 0.5979, 0.0506], ["S", 0.0026, 0.263, 0.9955], ["S", 0.0031, 0.2633, 0.1073], ["Mo", 0.5033, 0.9306, 0.0513], ["S", 0.1689, 0.5967, 0.9952], ["S", 0.1703, 0.5967, 0.1069], ["Mo", 0.5034, 0.4301, 0.0513], ["S", 0.1693, 0.097, 0.9953], ["S", 0.1693, 0.0966, 0.107], ["Mo", 0.6696, 0.7632, 0.0513], ["S", 0.3362, 0.4298, 0.9956], ["S", 0.3368, 0.4324, 0.1063], ["Mo", 0.8361, 0.0967, 0.0515], ["S", 0.504, 0.7653, 0.9954], ["S", 0.5028, 0.7632, 0.1068], ["Mo", 0.6694, 0.2633, 0.0513], ["S", 0.3359, 0.9301, 0.9955], ["S", 0.3362, 0.9309, 0.1069], ["Mo", 0.8369, 0.5963, 0.0522], ["S", 0.5031, 0.2637, 0.9952], ["S", 0.5026, 0.2632, 0.1071], ["Mo", 0.0029, 0.9304, 0.0513], ["S", 0.6721, 0.5962, 0.9965], ["S", 0.6693, 0.5966, 0.1075], ["Mo", 0.0031, 0.4298, 0.0513], ["S", 0.6698, 0.097, 0.9954], ["S", 0.6695, 0.0969, 0.1072], ["O", 0.5899, 0.4616, 0.4045], ["O", 0.0164, 0.5709, 0.3376], ["O", 0.3209, 0.439, 0.4641], ["O", 0.8934, 0.9703, 0.7792], ["O", 0.8314, 0.0297, 0.4431], ["O", 0.2204, 0.3975, 0.7896], ["O", 0.3611, 0.6631, 0.3537], ["O", 0.7736, 0.3604, 0.707], ["O", 0.317, 0.0255, 0.6346], ["O", 0.1995, 0.8176, 0.7032], ["O", 0.649, 0.2859, 0.3366], ["Si", 0.3811, 0.143, 0.7707], ["O", 0.4843, 0.9093, 0.2064], ["O", 0.3509, 0.3996, 0.5575], ["Mg", 0.1095, 0.1127, 0.5903], ["O", 0.3762, 0.901, 0.8672], ["Si", 0.8436, 0.891, 0.4476], ["O", 0.5322, 0.8718, 0.4685], ["Si", 0.1056, 0.9863, 0.4858], ["Si", 0.2415, 0.8228, 0.4644], ["O", 0.0794, 0.6688, 0.5887], ["Si", 0.7737, 0.9206, 0.5867], ["Si", 0.8784, 0.2809, 0.8372], ["Si", 0.5521, 0.6435, 0.762], ["O", 0.3783, 0.9839, 0.4592], ["O", 0.0731, 0.3791, 0.3126], ["Si", 0.0895, 0.3722, 0.6634], ["O", 0.8026, 0.6141, 0.3386], ["O", 0.0824, 0.8409, 0.3392], ["O", 0.448, 0.9071, 0.6596], ["O", 0.4945, 0.3269, 0.2697], ["O", 0.5514, 0.5851, 0.3278], ["Si", 0.6533, 0.3602, 0.828], ["Si", 0.6237, 0.4014, 0.4511], ["Si", 0.9236, 0.0391, 0.8324], ["Si", 0.8918, 0.3912, 0.4718], ["Mg", 0.4592, 0.8269, 0.4016], ["O", 0.6568, 0.9243, 0.6224], ["Mg", 0.1928, 0.5981, 0.311], ["O", 0.3922, 0.5874, 0.6305], ["O", 0.7204, 0.6953, 0.7601], ["Si", 0.513, 0.7052, 0.3284], ["O", 0.5085, 0.608, 0.8183], ["Mg", 0.2915, 0.2807, 0.4216], ["Mg", 0.831, 0.018, 0.3682], ["O", 0.0403, 0.3633, 0.8598], ["O", 0.1946, 0.7677, 0.7971], ["O", 0.5762, 0.4275, 0.8589], ["O", 0.7646, 0.4732, 0.7899], ["Si", 0.86, 0.438, 0.755], ["O", 0.5194, 0.0118, 0.5644], ["O", 0.9251, 0.6692, 0.6551], ["O", 0.4545, 0.4896, 0.7358], ["O", 0.0025, 0.579, 0.7406], ["O", 0.22, 0.3618, 0.3791], ["Si", 0.4287, 0.4747, 0.5073], ["O", 0.9353, 0.9056, 0.4953], ["O", 0.0068, 0.5089, 0.5096], ["Si", 0.5647, 0.0083, 0.6176], ["Mg", 0.7015, 0.6755, 0.3813], ["O", 0.1839, 0.0373, 0.5364], ["Si", 0.9639, 0.6804, 0.3256], ["Si", 0.294, 0.4814, 0.5917], ["Mg", 0.6045, 0.4375, 0.3305], ["O", 0.313, 0.3945, 0.8722], ["O", 0.5306, 0.6051, 0.9104], ["Mg", 0.1801, 0.8863, 0.2764], ["Mg", 0.493, 0.7506, 0.6691], ["Mg", 0.0967, 0.9969, 0.3773], ["Mg", 0.5761, 0.0687, 0.4987], ["O", 0.8289, 0.1147, 0.84], ["O", 0.855, 0.4214, 0.6189], ["O", 0.0306, 0.1177, 0.3445], ["O", 0.7041, 0.8992, 0.5332], ["O", 0.117, 0.8592, 0.4572], ["Mg", 0.2064, 0.5019, 0.4194], ["O", 0.2731, 0.0707, 0.2567], ["Si", 0.1376, 0.2827, 0.3307], ["O", 0.5239, 0.7536, 0.7354], ["O", 0.5534, 0.227, 0.4486], ["Si", 0.3371, 0.9587, 0.6815], ["O", 0.055, 0.9287, 0.6186], ["Si", 0.2447, 0.89, 0.8376], ["O", 0.1507, 0.3391, 0.6137], ["O", 0.6581, 0.1619, 0.6411], ["Mg", 0.8707, 0.1068, 0.5075], ["Si", 0.322, 0.2315, 0.2549], ["Si", 0.4356, 0.1009, 0.4149], ["O", 0.9832, 0.397, 0.4255], ["O", 0.3048, 0.2739, 0.2004], ["O", 0.0878, 0.1611, 0.8386], ["O", 0.5118, 0.0349, 0.3816], ["O", 0.6262, 0.8284, 0.3655], ["O", 0.1198, 0.8599, 0.8757], ["O", 0.545, 0.4275, 0.4965], ["O", 0.7891, 0.7901, 0.6062], ["O", 0.8887, 0.8628, 0.3963], ["O", 0.8792, 0.8659, 0.6923], ["O", 0.5314, 0.2346, 0.7968], ["O", 0.5197, 0.7768, 0.2765], ["O", 0.3283, 0.1343, 0.3891], ["Si", 0.4816, 0.5059, 0.8635], ["Si", 0.5948, 0.7864, 0.4943], ["O", 0.1365, 0.1064, 0.4479], ["O", 0.8983, 0.3309, 0.7816], ["O", 0.5435, 0.0299, 0.2911], ["O", 0.9886, 0.7132, 0.2651], ["O", 0.2294, 0.7783, 0.5212], ["Si", 0.8694, 0.8338, 0.7494], ["Si", 0.9872, 0.5726, 0.6342], ["O", 0.8829, 0.9181, 0.8724], ["O", 0.228, 0.5519, 0.5562], ["Mg", 0.9166, 0.3647, 0.3541], ["O", 0.4979, 0.6409, 0.5208], ["O", 0.4079, 0.0653, 0.726], ["Si", 0.9157, 0.8117, 0.6435], ["O", 0.9991, 0.8086, 0.7617], ["O", 0.256, 0.7127, 0.4318], ["O", 0.0946, 0.5252, 0.6592], ["O", 0.9236, 0.2576, 0.6679], ["Si", 0.1335, 0.6174, 0.5421], ["O", 0.2903, 0.7918, 0.2771], ["O", 0.7526, 0.309, 0.8574], ["O", 0.2766, 0.0314, 0.8096], ["O", 0.1865, 0.3555, 0.7023], ["O", 0.6883, 0.7499, 0.4568], ["Si", 0.2938, 0.3681, 0.7445], ["O", 0.3035, 0.2264, 0.7514], ["O", 0.7782, 0.1519, 0.3479], ["Si", 0.1002, 0.7454, 0.7501], ["O", 0.9153, 0.0696, 0.5758], ["O", 0.7871, 0.4544, 0.4609], ["Si", 0.4559, 0.878, 0.2631], ["Si", 0.626, 0.1311, 0.3363], ["Si", 0.7985, 0.2951, 0.6589], ["O", 0.2514, 0.2905, 0.2917], ["Si", 0.166, 0.3314, 0.8421], ["Mg", 0.2042, 0.9108, 0.5826], ["O", 0.7997, 0.2357, 0.4969], ["H", 0.3327, 0.3702, 0.1939], ["H", 0.9337, 0.6434, 0.2417], ["H", 0.5439, 0.2785, 0.2605], ["H", 0.4481, 0.9619, 0.1903], ["H", 0.1191, 0.8126, 0.9047], ["H", 0.6188, 0.6915, 0.9075], ["H", 0.4376, 0.8752, 0.8514], ["H", 0.9558, 0.8944, 0.878]]}, "definitions": "The barrier for holes is the channel's valence edge less the insulator's, and that for electrons is the insulator's conduction edge less the channel's. By our own rule, the glass's valence edge passes over one filled level for every 20 anions, which in oxides usually puts it 0.2 to 0.7 eV under the highest, and with nitrogen can put it further. Its conduction edge passes over up to as many empty levels that are spread over fewer than ten atoms.", "run_times": ["r²SCAN and HSE06 on the channel in our DFT code, 2 runs (3 to 12 atoms): 8 to 30 s each on 16 vCPUs (AMD EPYC, Intel Xeon).", "melt, quench and vibrations of the glass with PET-MAD, 6 runs (119 atoms): 2,478 to 2,575 s each on 4 vCPUs (AMD EPYC).", "r²SCAN relaxation of the glass in our DFT code, 6 runs (119 atoms): 84 to 289 s each on 16 vCPUs (AMD EPYC).", "levels of the glass in our DFT code, once with HSE06 and twice with dielectric-dependent PBE0, 6 runs (119 atoms): 257 to 471 s each on 16 vCPUs (AMD EPYC, Intel Xeon).", "melt and quench of the film with PET-MAD, 16 runs (147 atoms): 1,114 to 2,959 s each on 4 vCPUs (AMD EPYC, Intel Xeon).", "relaxation of the sheet on the film with PET-MAD and D3, 16 runs (183 atoms): 528 to 905 s each on 4 vCPUs (AMD EPYC).", "r²SCAN+rVV10 relaxation of the stack in our DFT code, 16 runs (183 atoms): 61 to 139 s each on 16 vCPUs (AMD EPYC)."]}